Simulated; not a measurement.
{"formula": "C19H14N4OS", "space_group": "P-1", "property": "spin–orbit splittings at the band edges", "method": {"name": "r²SCAN with spin–orbit coupling", "program": "dft", "known_error": "In our tests on 11 semiconductors with no atom heavier than tellurium, r²SCAN's split-off energies were typically 5% under the measured ones (in Carrier and Wei, arXiv:cond-mat/0403409), while its gaps are usually too narrow, and its spin splittings have had only one test against measurement (Sakano et al., arXiv:1205.3005)."}, "notes": ["The bands, and so the gap, were made self-consistent with spin–orbit coupling, with no atom moved.", "The crystal has an inversion, which with time reversal keeps every level twofold, so no band's spins are split.", "Coordinates of k are in the reciprocal axes of the conventional cell.", "The remaining notes are on the crystal's structure and ground state.", "In a crystal of molecules, the gap in r²SCAN+rVV10 was typically 35 to 45% narrower than by G₀W₀ in our tests."], "values": {"r²SCAN_gap_without_the_coupling_eV": 2.16, "r²SCAN_gap_with_the_coupling_eV": 2.16, "valence_top_at": "zone-boundary point k = (0.5, 0, 0)", "conduction_bottom_at": "zone-boundary point k = (0.5, 0, 0)", "valence_spin_splitting_meV": 0, "valence_spin_splitting_coefficient_α_eV_Å": 0, "conduction_spin_splitting_meV": 0, "conduction_spin_splitting_coefficient_α_eV_Å": 0}, "structure": {"cell": {"a": 9.097, "b": 9.235, "c": 10.338, "alpha": 114.98, "beta": 97.91, "gamma": 95.59}, "sites": [["C", "2i", 0.0017, 0.2679, 0.0319], ["C", "2i", 0.0188, 0.8496, 0.1129], ["C", "2i", 0.05, 0.1181, 0.4037], ["C", "2i", 0.0821, 0.2169, 0.5522], ["C", "2i", 0.119, 0.4161, 0.077], ["C", "2i", 0.1273, 0.9882, 0.168], ["C", "2i", 0.1623, 0.1062, 0.3212], ["C", "2i", 0.1607, 0.5107, 0.3529], ["C", "2i", 0.1762, 0.5362, 0.2307], ["C", "2i", 0.1807, 0.8785, 0.9247], ["C", "2i", 0.2257, 0.3061, 0.621], ["C", "2i", 0.2231, 0.6323, 0.4918], ["C", "2i", 0.2566, 0.6846, 0.2516], ["C", "2i", 0.3005, 0.7794, 0.5106], ["C", "2i", 0.3065, 0.1989, 0.3907], ["C", "2i", 0.3177, 0.8054, 0.3899], ["C", "2i", 0.3372, 0.2975, 0.5396], ["C", "2i", 0.3434, 0.0727, 0.9533], ["C", "2i", 0.4659, 0.637, 0.9209], ["H", "2i", 0.006, 0.7745, 0.3857], ["H", "2i", 0.0474, 0.1735, 0.8167], ["H", "2i", 0.0635, 0.9472, 0.6488], ["H", "2i", 0.0995, 0.3976, 0.3397], ["H", "2i", 0.2087, 0.6138, 0.5865], ["H", "2i", 0.2486, 0.3821, 0.7372], ["H", "2i", 0.2684, 0.7026, 0.1564], ["H", "2i", 0.3453, 0.8734, 0.6199], ["H", "2i", 0.3785, 0.9197, 0.404], ["H", "2i", 0.3937, 0.1928, 0.3283], ["H", "2i", 0.3798, 0.5623, 0.9406], ["H", "2i", 0.4167, 0.6718, 0.8382], ["H", "2i", 0.4491, 0.3681, 0.5919], ["H", "2i", 0.4413, 0.4273, 0.1118], ["O", "2i", 0.1668, 0.4357, 0.979], ["N", "2i", 0.0802, 0.7436, 0.8745], ["N", "2i", 0.2044, 1.0012, 0.0682], ["N", "2i", 0.2711, 0.9246, 0.8532], ["N", "2i", 0.3085, 0.1262, 0.0858], ["S", "2i", 0.4706, 0.1856, 0.9073]], "relaxed_in": "r²SCAN+rVV10", "starting_structure": "a measured one from the Crystallography Open Database"}, "ground_state": {"method": "r²SCAN+rVV10", "program": "dft", "energy_above_hull_meV_per_atom": 245, "magnetic_order": "none"}, "notes_on_the_results": {"notes": ["Without the coupling, neither edge is a threefold level that lies clear of the other bands, so no split-off energy is given."]}, "run_times": {"this_property": ["r²SCAN single point, 2 runs (78 atoms): 32 s (18 k-points) and 54 s (60 k-points) on 16 vCPUs (Intel Xeon).", "r²SCAN single point with band energies, 2 runs (78 atoms, 18 k-points): 9 s (bands at 7 k-points) and 58 s (bands at 69 k-points) on 16 vCPUs.", "r²SCAN+SOC single point with band energies (78 atoms, 18 k-points, with a search for the band edges over many further k-points): 77 s on 16 vCPUs (Intel Xeon).", "Together these used 61 vCPU-minutes."]}}